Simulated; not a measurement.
{"series": "Cu through openings in monolayer 1H-WSe₂", "what_changes": "the opening", "about": "These values are gathered from the members' own records, and the series may have further members that aren't given here. A pair of members is compared in the methods that have both. The methods disagree on it if two put it in opposite orders, each by more than any stated margin, and it's otherwise too close to tell if one is within that margin. Signs are counted likewise. A percentage is null where the mean size is within the margin. Agreement between methods doesn't show that they're right.", "quantities": [{"quantity": "the barrier for one neutral atom to pass through, from where it lands on the upper face (0 where it falls into the opening; a low one can hide a deep trap, as it leaves out the energy to get away), in eV", "methods_and_checks": ["Plane-wave PAW DFT in our DFT code, on a neutral, free-standing sheet. r²SCAN+rVV10 (in TaS₂ and NbS₂, rev-vdW-DF2) relaxed the minima and paths, which the learned potential PET-MAD-S 1.6 proposed, and the other functionals are single points at its structures. The barriers are unchecked, as we found no measured one for a metal's passage through a known opening. Against related measurements, mostly on supported sheets or bulk crystals, r²SCAN+rVV10 missed two of our marks. Taking a top under the free atom's energy plus 0.3 eV as passable, it gave 4 of 5 reported outcomes (3 of them inferred with DFT's help), but not the only one that was blocked, Au at bilayer silica. For K on graphene it gave a binding 46% (0.46 eV) stronger, and a height just over 7% lower, than those on graphite, against marks of 25% and 7%. It met our marks on 6 bond lengths in graphene's holes (1.2% off on average; 4 are EXAFS fits of N-doped carbon powders) and on adatoms' sites and magnetism (5 of 6 right, but not Co's site). The search can miss a lower path or minimum. A second one, with other random starts and twice the effort, moved 5 of 58 random cases' barriers by over 0.1 eV: one down by 0.4 eV (53%), and four up by 8 to 14%. Another learned potential led DFT to a barrier over 0.1 eV lower in 2 of 27 (by 4 to 5%), and to such a deeper minimum in 1 of 28 (by 7% of its binding). Cells about twice as large moved 10 barriers by 0.05 eV on average (1.5% of their mean, but 45% of the smallest), and their binding energies by up to 7%, though the cases that depend most on the k-mesh weren't among them. In 4 cases VASP, on the same structures, differed by up to 0.02 eV in the barrier (at most 8%) and up to 0.13 eV in the binding energy (29% of that one)."], "members": [{"member": "O in place of one Se of the upper face", "r²SCAN+rVV10": 2.46, "HSE06+rVV10": 2.68, "rev-vdW-DF2": 2.63, "RPBE": 2.75}, {"member": "no defect", "r²SCAN+rVV10": 2.17, "HSE06+rVV10": 2.36, "rev-vdW-DF2": 2.35, "RPBE": 2.67}, {"member": "one Se vacancy in the upper face", "note": "The path crosses the sheet about 3.6 Å from the defect's middle, and so beside the opening.", "r²SCAN+rVV10": 3.59, "HSE06+rVV10": 3.99, "rev-vdW-DF2": 3.64, "RPBE": 3.85}, {"member": "one W vacancy", "note": "In r²SCAN+rVV10 the cell's moment is 1 μB at the upper landing and 3 at the top, so the barrier assumes that the spin changes freely on the way. In r²SCAN+rVV10 the opening holds the atom 3.8 eV more tightly than the perfect sheet does, so getting away costs more than passing.", "r²SCAN+rVV10": 0.08, "HSE06+rVV10": 0.04, "rev-vdW-DF2": 0.1, "RPBE": 0.08}, {"member": "two Se vacancies, one in each face and as close as they can be", "r²SCAN+rVV10": 2.35, "HSE06+rVV10": 2.86, "rev-vdW-DF2": 2.45, "RPBE": 2.75}, {"member": "two neighbouring Se vacancies in the upper face", "r²SCAN+rVV10": 2.97, "HSE06+rVV10": 3.24, "rev-vdW-DF2": 3.01, "RPBE": 3.15}, {"member": "a vacancy of one W and three of its Se neighbours (cut from the upper face)", "note": "A negative barrier means that those single points put the top's structure under the landing's, so that they show no barrier at that structure. In r²SCAN+rVV10 the opening holds the atom 2.6 eV more tightly than the perfect sheet does, so getting away costs more than passing.", "r²SCAN+rVV10": 0.02, "HSE06+rVV10": 0.03, "rev-vdW-DF2": 0.0, "RPBE": 0.0}, {"member": "two neighbouring empty Se columns", "note": "In r²SCAN+rVV10 the opening holds the atom 2.1 eV more tightly than the perfect sheet does, so getting away costs more than passing.", "r²SCAN+rVV10": 1.21, "HSE06+rVV10": 1.24, "rev-vdW-DF2": 1.36, "RPBE": 1.56}, {"member": "a vacancy of one W and all its six Se neighbours", "note": "From above the atom relaxes as far as it does from below, so no barrier was found on the way in. What holds it back is the depth of its minimum. Another drop stopped further out, at a height of 0.5 Å and 0.3 eV higher in r²SCAN+rVV10, and the hop in from there wasn't climbed. In r²SCAN+rVV10 the opening holds the atom 3.3 eV more tightly than the perfect sheet does, so getting away costs more than passing. ", "r²SCAN+rVV10": 0.0}], "agreement": {"margin": 0.1, "all methods": {"on_each_member's_sign": {"agree": 6, "disagree": 0, "too_close_to_tell": 2}, "on_each_pair's_order": {"agree": 24, "disagree": 1}}, "HSE06+rVV10 against r²SCAN+rVV10": {"on_each_member's_sign": {"agree": 6, "disagree": 0, "too_close_to_tell": 2}, "on_each_pair's_order": {"agree": 26, "disagree": 1, "too_close_to_tell": 1}, "mean_difference": 0.199, "mean_absolute_difference_as_percent_of_the_mean_size": 11.2, "mean_absolute_difference_in_changes_between_members_as_percent_of_their_mean_size": 15.1}, "rev-vdW-DF2 against r²SCAN+rVV10": {"on_each_member's_sign": {"agree": 6, "disagree": 0, "too_close_to_tell": 2}, "on_each_pair's_order": {"agree": 26, "disagree": 0, "too_close_to_tell": 2}, "mean_difference": 0.0863, "mean_absolute_difference_as_percent_of_the_mean_size": 4.9, "mean_absolute_difference_in_changes_between_members_as_percent_of_their_mean_size": 5.8}, "RPBE against r²SCAN+rVV10": {"on_each_member's_sign": {"agree": 6, "disagree": 0, "too_close_to_tell": 2}, "on_each_pair's_order": {"agree": 24, "disagree": 0, "too_close_to_tell": 4}, "mean_difference": 0.245, "mean_absolute_difference_as_percent_of_the_mean_size": 13.5, "mean_absolute_difference_in_changes_between_members_as_percent_of_their_mean_size": 14.2}}}, {"quantity": "the atom's binding energy in the deepest minimum that was found at the opening with the sheet's atoms in their places, from the free atom (positive where it binds), in eV", "methods_and_checks": ["Plane-wave PAW DFT in our DFT code, on a neutral, free-standing sheet. r²SCAN+rVV10 (in TaS₂ and NbS₂, rev-vdW-DF2) relaxed the minima and paths, which the learned potential PET-MAD-S 1.6 proposed, and the other functionals are single points at its structures. The barriers are unchecked, as we found no measured one for a metal's passage through a known opening. Against related measurements, mostly on supported sheets or bulk crystals, r²SCAN+rVV10 missed two of our marks. Taking a top under the free atom's energy plus 0.3 eV as passable, it gave 4 of 5 reported outcomes (3 of them inferred with DFT's help), but not the only one that was blocked, Au at bilayer silica. For K on graphene it gave a binding 46% (0.46 eV) stronger, and a height just over 7% lower, than those on graphite, against marks of 25% and 7%. It met our marks on 6 bond lengths in graphene's holes (1.2% off on average; 4 are EXAFS fits of N-doped carbon powders) and on adatoms' sites and magnetism (5 of 6 right, but not Co's site). The search can miss a lower path or minimum. A second one, with other random starts and twice the effort, moved 5 of 58 random cases' barriers by over 0.1 eV: one down by 0.4 eV (53%), and four up by 8 to 14%. Another learned potential led DFT to a barrier over 0.1 eV lower in 2 of 27 (by 4 to 5%), and to such a deeper minimum in 1 of 28 (by 7% of its binding). Cells about twice as large moved 10 barriers by 0.05 eV on average (1.5% of their mean, but 45% of the smallest), and their binding energies by up to 7%, though the cases that depend most on the k-mesh weren't among them. In 4 cases VASP, on the same structures, differed by up to 0.02 eV in the barrier (at most 8%) and up to 0.13 eV in the binding energy (29% of that one)."], "members": [{"member": "O in place of one Se of the upper face", "r²SCAN+rVV10": 1.32, "HSE06+rVV10": 0.92, "rev-vdW-DF2": 1.0, "RPBE": 0.37}, {"member": "no defect", "r²SCAN+rVV10": 1.32, "HSE06+rVV10": 0.92, "rev-vdW-DF2": 0.99, "RPBE": 0.45}, {"member": "one Se vacancy in the upper face", "note": "The path crosses the sheet about 3.6 Å from the defect's middle, and so beside the opening.", "r²SCAN+rVV10": 3.26, "HSE06+rVV10": 2.98, "rev-vdW-DF2": 2.82, "RPBE": 2.17}, {"member": "one W vacancy", "r²SCAN+rVV10": 5.07, "HSE06+rVV10": 4.76, "rev-vdW-DF2": 4.28, "RPBE": 3.62}, {"member": "two Se vacancies, one in each face and as close as they can be", "r²SCAN+rVV10": 2.94, "HSE06+rVV10": 2.68, "rev-vdW-DF2": 2.51, "RPBE": 1.9}, {"member": "two neighbouring Se vacancies in the upper face", "r²SCAN+rVV10": 3.38, "HSE06+rVV10": 3.06, "rev-vdW-DF2": 2.93, "RPBE": 2.28}, {"member": "a vacancy of one W and three of its Se neighbours (cut from the upper face)", "r²SCAN+rVV10": 3.95, "HSE06+rVV10": 3.48, "rev-vdW-DF2": 3.44, "RPBE": 2.9}, {"member": "two neighbouring empty Se columns", "r²SCAN+rVV10": 3.45, "HSE06+rVV10": 3.18, "rev-vdW-DF2": 2.96, "RPBE": 2.32}, {"member": "a vacancy of one W and all its six Se neighbours", "r²SCAN+rVV10": 4.66, "HSE06+rVV10": 4.24, "rev-vdW-DF2": 4.14, "RPBE": 3.76}], "agreement": {"margin": 0.1, "all methods": {"on_each_member's_sign": {"agree": 9, "disagree": 0}, "on_each_pair's_order": {"agree": 32, "disagree": 1}}, "HSE06+rVV10 against r²SCAN+rVV10": {"on_each_member's_sign": {"agree": 9, "disagree": 0}, "on_each_pair's_order": {"agree": 33, "disagree": 0}, "mean_difference": -0.348, "mean_absolute_difference_as_percent_of_the_mean_size": 10.7, "mean_absolute_difference_in_changes_between_members_as_percent_of_their_mean_size": 5.9}, "rev-vdW-DF2 against r²SCAN+rVV10": {"on_each_member's_sign": {"agree": 9, "disagree": 0}, "on_each_pair's_order": {"agree": 34, "disagree": 0, "too_close_to_tell": 2}, "mean_difference": -0.476, "mean_absolute_difference_as_percent_of_the_mean_size": 14.6, "mean_absolute_difference_in_changes_between_members_as_percent_of_their_mean_size": 9.8}, "RPBE against r²SCAN+rVV10": {"on_each_member's_sign": {"agree": 9, "disagree": 0}, "on_each_pair's_order": {"agree": 33, "disagree": 1, "too_close_to_tell": 2}, "mean_difference": -1.06, "mean_absolute_difference_as_percent_of_the_mean_size": 32.6, "mean_absolute_difference_in_changes_between_members_as_percent_of_their_mean_size": 12.3}}}]}